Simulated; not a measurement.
{"formula": "BiB3O6", "space_group": "P2_1/c", "property": "point defect", "of": {"defect": "Sn on Bi's site"}, "method": {"name": "HSE06 supercell at one k-point, with the atoms held where r²SCAN left them after a search in PBEsol, and corrected for its size", "program": "VASP 6.6.1, with our DFT code for the band gap and the permittivities, and pydefect 0.10.1 for the correction"}, "notes": ["Charges from +1 to −1 were calculated, in a supercell of 120 atoms whose images lie 8.5 Å apart. There, at one mean-value k-point, away from Γ, VASP relaxed nine defect structures with PBEsol, and then, with r²SCAN, the best at each charge that the defect held. A relaxation stops, often at its first step in the second functional, once it is predicted to gain under 4 meV more in the first or 8 meV in the second, and that gain is counted. One that runs out of steps may have up to 50 meV left. The size correction (after Kumagai and Oba) uses a static permittivity of 11 to 26 by axis.", "Only the nearest neighbours are listed, so longer bonds may be left out.", "In such a compound of Bi, HSE06's gap may be too wide as well as too narrow, and the levels' depths err with it.", "The remaining notes are on the crystal's structure and ground state.", "With spin–orbit coupling a gap in r²SCAN is usually too narrow, so it needn't be nearer the real one than the gap without."], "caution": "Some of these results are doubtful; see the notes after them.", "values": {"host_band_gap_eV": 4.93, "stable_charges": [1, 0, -1], "transition_levels": [{"charges": "+1/0", "above_valence_band_eV": 1.42, "below_conduction_band_eV": 3.51}, {"charges": "0/-1", "above_valence_band_eV": 2.07, "below_conduction_band_eV": 2.86}]}, "structure": {"cell": {"a": 4.263, "b": 11.713, "c": 7.278, "beta": 91.02}, "sites": [["Bi", "4e", 0.1609, 0.1149, 0.3695], ["B", "4e", 0.2, 0.0926, 0.8687], ["B", "4e", 0.3105, 0.6253, 0.4348], ["B", "4e", 0.319, 0.6614, 0.7941], ["O", "4e", 0.1481, 0.6266, 0.6173], ["O", "4e", 0.1929, 0.5296, 0.3215], ["O", "4e", 0.2117, 0.7223, 0.3246], ["O", "4e", 0.2288, 0.5795, 0.9389], ["O", "4e", 0.3441, 0.1581, 0.7258], ["O", "4e", 0.3559, 0.1162, 0.0411]], "relaxed_in": "r²SCAN", "starting_structure": "a calculated one from the Materials Project"}, "ground_state": {"method": "r²SCAN", "program": "our DFT code", "energy_above_hull_meV_per_atom": 0, "magnetic_order": "none"}, "notes_on_the_results": {"notes": ["VASP then ran HSE06 on three of the defect's structures and on the perfect cell, with the atoms held. Those are the states that were stable in r²SCAN or might become so, and the hybrid hasn't tested any other charge. The valence-band top is the perfect cell's highest level, moved by r²SCAN's step from its k-point to the true top, and the gap of 4.9 eV is HSE06's by our DFT code. These values leave out spin–orbit coupling, which narrows the ground state's gap by 0.54 eV.", "As the Fermi level rises through the gap, the defect's charge goes from +1 to 0, then −1. (+1/0) lies 1.42 eV above the valence-band top and 3.51 eV below the conduction-band bottom. (0/−1) lies 2.07 eV above the valence-band top and 2.86 eV below the conduction-band bottom.", "Counting from the valence-band top, the study from r²SCAN's energies, in the same gap, has (+1/0) at 1.55 eV; (0/−1) at 2.16 eV.", "At a charge of −1, it has 5 O at 2.27 to 2.55 Å, where Bi had 5 O at 2.23 to 2.54 Å. At a charge of 0, with one unpaired electron and 52% of the atoms' spin on one Sn, it has 5 O at 2.11 to 2.49 Å, where Bi had 5 O at 2.23 to 2.54 Å. At a charge of +1, it has 5 O at 2.05 to 2.35 Å, where Bi had 5 O at 2.23 to 2.54 Å, and lies 0.3 Å off the site.", "Another form of this crystal is 4 meV per atom lower, so this one may be unstable to a distortion that this supercell can't hold.", "The remaining notes are on the crystal's structure and ground state.", "Without spin–orbit coupling, a wide gap in r²SCAN of an oxide of Bi is typically within about 10% of the measured edge of absorption."], "on_the_method": {"known_error": "Twenty donors' levels were 0.13 eV from measured ones on average, but the eight deeper than 0.1 eV were 0.3 off and the worst 1.2."}}, "run_times": {"this_property": ["Our DFT code, r²SCAN single point (40 atoms, 24 k-points): 19 s on 4 vCPUs (AMD EPYC).", "Our DFT code, HSE06 single point with band energies (40 atoms, 20 k-points, bands at 4 k-points): 2.9 min on 16 vCPUs (AMD EPYC).", "Our DFT code, r²SCAN single point with band energies (40 atoms, 56 k-points, bands at 4 k-points): 15 s on 16 vCPUs (AMD EPYC).", "Our DFT code, r²SCAN DFPT Γ-point phonons, permittivity and Born charges with their ground state (40 atoms, 24 k-points, further k-points of its own for the field's response): 87 s on 16 vCPUs (AMD EPYC).", "pydefect, finite-size charge corrections, 10 runs: 2 to 4 s each on 4 vCPUs (Intel Xeon), summing to 24 s.", "Its runs, timed or not, include those on the perfect crystal, and the semilocal search for the defect's structures."]}}